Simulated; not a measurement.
{"material": "amorphous TiO₂ on monolayer MoTe₂", "family": "amorphous insulators on monolayer channels", "design": {"channel": "MoTe2", "host": "Ti", "guest": null, "share": 0.4, "nitrogen": 0}, "what": "one periodic stack of amorphous TiO₂ and monolayer MoTe₂, with two interfaces", "formula": "Mo12Ti47H8O98Te24", "method": "A stack is periodic, with one perfect trigonal prismatic sheet of 12 formula units between the two faces of a film of the insulator. The film was melted and quenched alone by the learned potential PET-MAD, with every mass set to 25 u, and four hydrogens on each face, which extra anions balance (two H₂O in an oxide). Restraints kept it within 21 Å, the anions apart, and each hydrogen on an anion near its face. That potential, with D3's dispersion, laid the sheet on the film and set the stack's height. Then r²SCAN+rVV10 relaxed its atoms for up to about eight steps at Γ, and r²SCAN at one other k-point lined up the sheet and the film's middle by the potentials at their atoms. The insulator's edges are medians over 6 cells of the glass alone, which PET-MAD quenched and r²SCAN relaxed. They are from PBE0 with 1/ε∞ of exact exchange, in one snapshot of PET-MAD's zero-point and 300 K vibrations. The sheet is cut from the 2H crystal, as r²SCAN+rVV10 relaxes that. Its edges are the free sheet's in HSE06, each moved as spin–orbit coupling moves r²SCAN's. The code is our DFT code, but for the crystal, the spin–orbit shifts and the glass's ε∞, which are VASP's.", "check_against_measurements": {"summary": "This method failed its check, against 20 barriers for holes by photoemission on MoS₂ and WS₂ of one or more layers. A change of insulator was 1.31 eV off (root mean square), where 0.5 was allowed and predicting no change gives 1.28. The values were 1.0 eV off, and the worst, one each of TiO₂ and ZnO, 2.5 eV. Three changes of channel on silica were 0.95 eV off, against 0.57. Six conduction edges by internal photoemission were from 0.4 eV too low to 1.4 eV too high. These figures are from before hydrogen was tethered to the anions in the melt. The channel's gap, which the barrier for electrons subtracts, is unchecked, as are the density, the permittivity and the bonds.", "properties": {}}, "caveats": ["The barriers rest on the dipoles of the film's faces, which the potential and the assumed amount of hydrogen set, and the standard errors leave that out. The potential feels no long-range field, and nothing keeps a film unpolarised. So a stack's barriers are for the film's middle, between faces whose own can differ by 2 eV. An insulator that is grown on a sheet may meet it quite differently, and its screening of the sheet's gap isn't included.", "A stack has a gap if r²SCAN gives it over 0.3 eV at its one k-point. The others are averaged in, and the mean is unsound if they are the majority.", "By our own rule, a cell is partly crystallised if its cations' strongest Bragg peak is over half a perfect crystal's. Glassy ones have 0.15 to 0.4 of it, and some lie between.", "The hybrid's gaps of these glasses can miss those of real films by about 2 eV either way. Silica's is 9.9 eV against a measured 8.9 (Afanas'ev and Stesmans, 2000).", "The quick quench leaves defects in some films, such as molecules of water, or silicon with under four anions."], "this_stack": {"electron_barrier_ev": -0.5, "hole_barrier_ev": 3.787, "r2scan_gap_at_one_k_point_ev": 0.295}, "mean_of_all_stacks": {"electron_barrier_ev": -0.216, "hole_barrier_ev": 3.503, "percent_with_a_gap": 81.25}, "partly_crystallised": false, "strongest_bragg_peak_of_the_cations": 0.212, "closest_pair_across_without_hydrogen": {"atoms": "Te–O", "angstrom": 3.14}, "hydrogens_on_no_anion": 0, "quench_ps": 13.8, "structure_from_learned_potential": {"lattice_angstrom": [[12.271, 0.0, 0.0], [-6.135, 10.627, 0.0], [0.0, 0.0, 22.591]], "sites_fractional": [["Mo", 0.1335, 0.6159, 0.0805], ["Te", 0.7995, 0.2818, 0.0023], ["Te", 0.8009, 0.2812, 0.1617], ["Mo", 0.3005, 0.9493, 0.0818], ["Te", 0.9656, 0.6148, 0.0018], ["Te", 0.9679, 0.6149, 0.1617], ["Mo", 0.1332, 0.1147, 0.0821], ["Te", 0.7955, 0.7762, 0.0051], ["Te", 0.7993, 0.7813, 0.1627], ["Mo", 0.2996, 0.4476, 0.0818], ["Te", 0.9653, 0.1131, 0.0029], ["Te", 0.9649, 0.1137, 0.1606], ["Mo", 0.467, 0.7814, 0.0814], ["Te", 0.134, 0.4477, 0.0013], ["Te", 0.1328, 0.4498, 0.1597], ["Mo", 0.4671, 0.2816, 0.0831], ["Te", 0.1322, 0.947, 0.0032], ["Te", 0.1337, 0.9488, 0.1617], ["Mo", 0.6316, 0.6116, 0.0837], ["Te", 0.3017, 0.2815, 0.0029], ["Te", 0.299, 0.2814, 0.1619], ["Mo", 0.7979, 0.9465, 0.0822], ["Te", 0.4669, 0.613, 0.0028], ["Te", 0.4662, 0.6143, 0.1608], ["Mo", 0.6333, 0.1147, 0.0821], ["Te", 0.3014, 0.7827, 0.0013], ["Te", 0.3, 0.7823, 0.16], ["Mo", 0.8001, 0.4484, 0.0825], ["Te", 0.467, 0.116, 0.0026], ["Te", 0.4669, 0.1144, 0.1622], ["Mo", 0.9662, 0.7808, 0.083], ["Te", 0.6326, 0.4473, 0.003], ["Te", 0.6337, 0.447, 0.1631], ["Mo", 0.9665, 0.2817, 0.0814], ["Te", 0.6332, 0.9478, 0.0017], ["Te", 0.6324, 0.9475, 0.1614], ["O", 0.928, 0.9012, 0.8927], ["O", 0.5953, 0.4591, 0.5114], ["Ti", 0.2907, 0.2275, 0.7294], ["Ti", 0.3756, 0.564, 0.3263], ["O", 0.7907, 0.3989, 0.6432], ["O", 0.9125, 0.0438, 0.3369], ["Ti", 0.0135, 0.1113, 0.4007], ["Ti", 0.1775, 0.7321, 0.7547], ["Ti", 0.052, 0.4568, 0.7595], ["Ti", 0.3626, 0.0037, 0.669], ["Ti", 0.5245, 0.2349, 0.7785], ["O", 0.4983, 0.0105, 0.5287], ["O", 0.7231, 0.3842, 0.421], ["Ti", 0.2812, 0.4823, 0.677], ["O", 0.1934, 0.5302, 0.4832], ["O", 0.9652, 0.857, 0.6765], ["O", 0.5399, 0.8221, 0.6457], ["O", 0.0678, 0.2822, 0.2708], ["O", 0.1426, 0.2238, 0.883], ["O", 0.8615, 0.9371, 0.5841], ["O", 0.4405, 0.1907, 0.6978], ["O", 0.9725, 0.9318, 0.4376], ["O", 0.1302, 0.1691, 0.7753], ["Ti", 0.792, 0.2895, 0.697], ["O", 0.1652, 0.0109, 0.8576], ["O", 0.9898, 0.7194, 0.447], ["O", 0.9837, 0.4867, 0.3865], ["Ti", 0.6376, 0.6364, 0.5116], ["O", 0.184, 0.3793, 0.618], ["Ti", 0.6318, 0.8033, 0.3628], ["Ti", 0.6642, 0.0588, 0.3717], ["O", 0.4559, 0.7141, 0.7614], ["O", 0.2658, 0.3816, 0.7389], ["O", 0.1695, 0.1449, 0.3807], ["O", 0.6768, 0.9003, 0.4294], ["O", 0.9805, 0.3517, 0.4851], ["O", 0.3713, 0.2771, 0.5522], ["Ti", 0.3142, 0.6707, 0.4382], ["O", 0.9678, 0.2311, 0.5733], ["O", 0.6569, 0.2251, 0.7432], ["O", 0.7462, 0.2555, 0.5248], ["Ti", 0.8825, 0.552, 0.6778], ["O", 0.4177, 0.0842, 0.8094], ["O", 0.2528, 0.9444, 0.49], ["O", 0.9664, 0.936, 0.7801], ["O", 0.0818, 0.1406, 0.6502], ["Ti", 0.0392, 0.0122, 0.7072], ["O", 0.8114, 0.7333, 0.5188], ["O", 0.6022, 0.7815, 0.5304], ["Ti", 0.6702, 0.3569, 0.5033], ["Ti", 0.1667, 0.6634, 0.6123], ["O", 0.3256, 0.2941, 0.6519], ["O", 0.6152, 0.4311, 0.3327], ["Ti", 0.9678, 0.9752, 0.5198], ["O", 0.4054, 0.7779, 0.4957], ["O", 0.6316, 0.3751, 0.8242], ["O", 0.4535, 0.7041, 0.387], ["O", 0.59, 0.5796, 0.8711], ["Ti", 0.4895, 0.6281, 0.8268], ["O", 0.1074, 0.7148, 0.5473], ["O", 0.6331, 0.1767, 0.3366], ["O", 0.6267, 0.6256, 0.4281], ["O", 0.5783, 0.4284, 0.6506], ["Ti", 0.319, 0.2785, 0.3575], ["Ti", 0.3887, 0.3989, 0.5001], ["O", 0.3364, 0.4945, 0.8459], ["O", 0.7338, 0.8112, 0.795], ["O", 0.5645, 0.5602, 0.7611], ["O", 0.8425, 0.5117, 0.5049], ["Ti", 0.1935, 0.9277, 0.5659], ["O", 0.8332, 0.6147, 0.3665], ["O", 0.3103, 0.6459, 0.6066], ["Ti", 0.9438, 0.6796, 0.5333], ["Ti", 0.4291, 0.0436, 0.4593], ["Ti", 0.6096, 0.5802, 0.6803], ["O", 0.1932, 0.55, 0.7106], ["O", 0.641, 0.9691, 0.76], ["Ti", 0.8481, 0.1838, 0.497], ["Ti", 0.8299, 0.7845, 0.6133], ["Ti", 0.2055, 0.3432, 0.822], ["O", 0.1035, 0.8182, 0.7684], ["O", 0.7627, 0.1555, 0.6415], ["O", 0.4477, 0.5554, 0.5285], ["O", 0.5707, 0.2463, 0.5723], ["O", 0.2147, 0.3329, 0.5175], ["Ti", 0.5001, 0.8531, 0.721], ["Ti", 0.6636, 0.5907, 0.3555], ["O", 0.0579, 0.4994, 0.5912], ["O", 0.5551, 0.6322, 0.3143], ["O", 0.3967, 0.2891, 0.7876], ["O", 0.2375, 0.5238, 0.3761], ["Ti", 0.8476, 0.7691, 0.7574], ["O", 0.8808, 0.0316, 0.7059], ["O", 0.2145, 0.041, 0.727], ["Ti", 0.4671, 0.277, 0.6231], ["O", 0.7787, 0.7816, 0.3485], ["O", 0.9589, 0.2913, 0.7027], ["Ti", 0.4809, 0.6926, 0.5947], ["Ti", 0.0469, 0.0752, 0.845], ["O", 0.6403, 0.9293, 0.3191], ["O", 0.7937, 0.1588, 0.4202], ["O", 0.7106, 0.0396, 0.537], ["Ti", 0.7897, 0.9745, 0.7775], ["Ti", 0.9257, 0.1673, 0.6508], ["O", 0.5323, 0.9881, 0.4234], ["O", 0.5184, 0.2143, 0.4503], ["Ti", 0.5783, 0.9035, 0.4929], ["O", 0.7411, 0.7538, 0.6881], ["O", 0.0521, 0.2774, 0.3894], ["Ti", 0.5768, 0.2782, 0.3664], ["O", 0.074, 0.8527, 0.3509], ["O", 0.3068, 0.0719, 0.6077], ["Ti", 0.6686, 0.5367, 0.8172], ["O", 0.0696, 0.6564, 0.6804], ["O", 0.5104, 0.7546, 0.8776], ["O", 0.7793, 0.5866, 0.7211], ["O", 0.2223, 0.7353, 0.4065], ["Ti", 0.9268, 0.797, 0.3865], ["O", 0.2514, 0.8558, 0.6218], ["O", 0.8736, 0.6439, 0.6101], ["O", 0.6495, 0.6559, 0.5992], ["Ti", 0.1005, 0.4036, 0.5481], ["O", 0.0187, 0.8581, 0.5599], ["Ti", 0.6293, 0.1216, 0.5793], ["O", 0.391, 0.3795, 0.4206], ["O", 0.2741, 0.8343, 0.8342], ["O", 0.8973, 0.4446, 0.7407], ["Ti", 0.1844, 0.858, 0.411], ["O", 0.5125, 0.04, 0.646], ["O", 0.1289, 0.084, 0.5418], ["O", 0.8325, 0.6737, 0.8226], ["O", 0.4527, 0.5704, 0.6575], ["O", 0.3251, 0.6337, 0.2693], ["O", 0.0727, 0.3643, 0.8156], ["O", 0.8898, 0.0691, 0.8384], ["O", 0.9445, 0.0995, 0.4795], ["O", 0.3218, 0.397, 0.3061], ["O", 0.1002, 0.5972, 0.8034], ["O", 0.4166, 0.2141, 0.3372], ["Ti", 0.2053, 0.2345, 0.5864], ["O", 0.3321, 0.9863, 0.3901], ["O", 0.3458, 0.8652, 0.7239], ["Ti", 0.8816, 0.5328, 0.4202], ["Ti", 0.0838, 0.428, 0.4165], ["Ti", 0.2426, 0.9696, 0.8063], ["H", 0.9458, 0.0818, 0.2987], ["H", 0.1588, 0.3228, 0.2747], ["H", 0.2532, 0.6402, 0.281], ["H", 0.043, 0.2852, 0.3113], ["H", 0.2178, 0.7793, 0.8645], ["H", 0.4789, 0.808, 0.8638], ["H", 0.9411, 0.8334, 0.8787], ["H", 0.8436, 0.8751, 0.8786]]}, "structure_after_r2scan": {"lattice_angstrom": [[12.271, 0.0, 0.0], [-6.135, 10.627, 0.0], [0.0, 0.0, 22.591]], "sites_fractional": [["Mo", 0.1027, 0.5803, 0.0815], ["Te", 0.7697, 0.2456, 0.0035], ["Te", 0.7697, 0.2457, 0.163], ["Mo", 0.2701, 0.9143, 0.0824], ["Te", 0.9348, 0.5791, 0.0026], ["Te", 0.9369, 0.5793, 0.1623], ["Mo", 0.1031, 0.0776, 0.0827], ["Te", 0.7667, 0.742, 0.0047], ["Te", 0.7685, 0.7437, 0.1626], ["Mo", 0.2686, 0.412, 0.0825], ["Te", 0.9354, 0.0802, 0.0053], ["Te", 0.9348, 0.0777, 0.1618], ["Mo", 0.4375, 0.7458, 0.0823], ["Te", 0.1031, 0.4135, 0.0024], ["Te", 0.1039, 0.4171, 0.1617], ["Mo", 0.4393, 0.246, 0.0832], ["Te", 0.1031, 0.9115, 0.0031], ["Te", 0.1033, 0.9124, 0.1629], ["Mo", 0.6019, 0.5748, 0.0828], ["Te", 0.2722, 0.2455, 0.0038], ["Te", 0.2705, 0.2448, 0.1615], ["Mo", 0.7668, 0.9105, 0.0831], ["Te", 0.436, 0.5775, 0.003], ["Te", 0.4374, 0.5775, 0.1612], ["Mo", 0.6033, 0.0777, 0.0833], ["Te", 0.2709, 0.7473, 0.0025], ["Te", 0.2696, 0.7473, 0.1605], ["Mo", 0.7689, 0.4122, 0.083], ["Te", 0.4383, 0.0798, 0.003], ["Te", 0.4371, 0.0785, 0.163], ["Mo", 0.937, 0.746, 0.083], ["Te", 0.6032, 0.4108, 0.0023], ["Te", 0.6035, 0.4114, 0.1637], ["Mo", 0.9374, 0.2484, 0.0833], ["Te", 0.6032, 0.9125, 0.0026], ["Te", 0.6015, 0.9104, 0.1632], ["O", 0.9158, 0.9106, 0.8937], ["O", 0.5972, 0.454, 0.5118], ["Ti", 0.266, 0.2478, 0.7304], ["Ti", 0.398, 0.5768, 0.3292], ["O", 0.7925, 0.416, 0.643], ["O", 0.9213, 0.0523, 0.339], ["Ti", 0.0267, 0.1172, 0.4008], ["Ti", 0.19, 0.7605, 0.7591], ["Ti", 0.052, 0.4823, 0.7565], ["Ti", 0.3868, 0.0002, 0.6641], ["Ti", 0.5212, 0.2418, 0.7739], ["O", 0.5171, 0.015, 0.527], ["O", 0.739, 0.3926, 0.4218], ["Ti", 0.2877, 0.5055, 0.6762], ["O", 0.2042, 0.5489, 0.4858], ["O", 0.952, 0.8575, 0.6806], ["O", 0.5171, 0.8087, 0.635], ["O", 0.0922, 0.2571, 0.2737], ["O", 0.1188, 0.2407, 0.8878], ["O", 0.8756, 0.941, 0.5851], ["O", 0.4476, 0.17, 0.692], ["O", 0.9923, 0.9401, 0.4363], ["O", 0.1139, 0.1936, 0.7822], ["Ti", 0.797, 0.3073, 0.6964], ["O", 0.1531, 0.0338, 0.8576], ["O", 0.0093, 0.7264, 0.4463], ["O", 0.0062, 0.5001, 0.3884], ["Ti", 0.6552, 0.645, 0.5121], ["O", 0.1783, 0.382, 0.6268], ["Ti", 0.6576, 0.8155, 0.3629], ["Ti", 0.6826, 0.0685, 0.3719], ["O", 0.4448, 0.7026, 0.75], ["O", 0.2566, 0.4038, 0.74], ["O", 0.1817, 0.1461, 0.3806], ["O", 0.703, 0.9082, 0.4312], ["O", 0.001, 0.3661, 0.4875], ["O", 0.3727, 0.2727, 0.5536], ["Ti", 0.3379, 0.6783, 0.4402], ["O", 0.9864, 0.2427, 0.5723], ["O", 0.6625, 0.236, 0.7416], ["O", 0.7615, 0.2641, 0.5236], ["Ti", 0.8828, 0.5689, 0.6777], ["O", 0.412, 0.1014, 0.8109], ["O", 0.2765, 0.9422, 0.4851], ["O", 0.9462, 0.9477, 0.7799], ["O", 0.0846, 0.1542, 0.6551], ["Ti", 0.0279, 0.017, 0.7082], ["O", 0.833, 0.754, 0.518], ["O", 0.6292, 0.7883, 0.5323], ["Ti", 0.6837, 0.363, 0.5037], ["Ti", 0.1609, 0.6559, 0.6223], ["O", 0.32, 0.2821, 0.6529], ["O", 0.6326, 0.4387, 0.333], ["Ti", 0.9772, 0.976, 0.5196], ["O", 0.4275, 0.7727, 0.5073], ["O", 0.6233, 0.3807, 0.8198], ["O", 0.4797, 0.717, 0.3919], ["O", 0.5769, 0.5857, 0.8694], ["Ti", 0.4793, 0.6342, 0.8243], ["O", 0.1144, 0.7144, 0.5514], ["O", 0.6448, 0.1813, 0.3387], ["O", 0.6513, 0.6234, 0.4291], ["O", 0.5651, 0.4164, 0.6571], ["Ti", 0.329, 0.2827, 0.3577], ["Ti", 0.4087, 0.4017, 0.5025], ["O", 0.326, 0.5028, 0.8448], ["O", 0.7152, 0.8185, 0.7925], ["O", 0.5632, 0.5688, 0.7588], ["O", 0.8513, 0.5244, 0.5051], ["Ti", 0.2165, 0.9063, 0.562], ["O", 0.8553, 0.6227, 0.3648], ["O", 0.2868, 0.6121, 0.597], ["Ti", 0.9575, 0.6942, 0.5318], ["Ti", 0.4518, 0.0488, 0.4577], ["Ti", 0.6, 0.5781, 0.6753], ["O", 0.1958, 0.5805, 0.7025], ["O", 0.6352, 0.9714, 0.7517], ["Ti", 0.871, 0.1969, 0.4972], ["Ti", 0.8268, 0.7859, 0.6164], ["Ti", 0.1821, 0.3568, 0.8268], ["O", 0.1157, 0.8495, 0.7643], ["O", 0.7796, 0.1804, 0.6393], ["O", 0.4679, 0.5678, 0.5219], ["O", 0.5811, 0.2475, 0.5743], ["O", 0.2389, 0.3629, 0.5243], ["Ti", 0.5011, 0.8489, 0.7136], ["Ti", 0.6858, 0.599, 0.3543], ["O", 0.0452, 0.4984, 0.5957], ["O", 0.5775, 0.6467, 0.3173], ["O", 0.3994, 0.3006, 0.7729], ["O", 0.2674, 0.5314, 0.3857], ["Ti", 0.8248, 0.7767, 0.7555], ["O", 0.8804, 0.0521, 0.7045], ["O", 0.1982, 0.0674, 0.7328], ["Ti", 0.4647, 0.2672, 0.6243], ["O", 0.8012, 0.7911, 0.3499], ["O", 0.968, 0.3188, 0.7033], ["Ti", 0.4618, 0.6932, 0.578], ["Ti", 0.0294, 0.0911, 0.8502], ["O", 0.6598, 0.9393, 0.3205], ["O", 0.8112, 0.1709, 0.4207], ["O", 0.7311, 0.0488, 0.5374], ["Ti", 0.7857, 0.9865, 0.7756], ["Ti", 0.9457, 0.1962, 0.652], ["O", 0.5497, 0.9844, 0.4241], ["O", 0.536, 0.2202, 0.451], ["Ti", 0.6067, 0.9124, 0.4945], ["O", 0.7203, 0.7626, 0.6828], ["O", 0.0738, 0.2883, 0.393], ["Ti", 0.5913, 0.2859, 0.3671], ["O", 0.0972, 0.8611, 0.3496], ["O", 0.3161, 0.054, 0.6028], ["Ti", 0.6563, 0.5419, 0.8172], ["O", 0.0666, 0.6737, 0.6847], ["O", 0.4913, 0.7626, 0.8685], ["O", 0.7735, 0.6028, 0.7134], ["O", 0.2563, 0.7488, 0.4053], ["Ti", 0.9504, 0.8055, 0.3861], ["O", 0.2781, 0.8404, 0.6209], ["O", 0.8943, 0.6674, 0.6088], ["O", 0.6692, 0.6332, 0.5964], ["Ti", 0.122, 0.4306, 0.5528], ["O", 0.0558, 0.8785, 0.5517], ["Ti", 0.6468, 0.1318, 0.5784], ["O", 0.3987, 0.3733, 0.4242], ["O", 0.2726, 0.8587, 0.8359], ["O", 0.8958, 0.4644, 0.7422], ["Ti", 0.2137, 0.8699, 0.4056], ["O", 0.5348, 0.0305, 0.643], ["O", 0.1272, 0.1046, 0.5433], ["O", 0.8201, 0.6816, 0.818], ["O", 0.451, 0.5684, 0.6458], ["O", 0.3419, 0.6461, 0.2763], ["O", 0.0568, 0.3881, 0.816], ["O", 0.8723, 0.0809, 0.8384], ["O", 0.9512, 0.1001, 0.4779], ["O", 0.3455, 0.4119, 0.3095], ["O", 0.1094, 0.6218, 0.8029], ["O", 0.4312, 0.2229, 0.3395], ["Ti", 0.2063, 0.2455, 0.5867], ["O", 0.3599, 0.9982, 0.3858], ["O", 0.3602, 0.8777, 0.7259], ["Ti", 0.8982, 0.5411, 0.4206], ["Ti", 0.103, 0.4384, 0.4193], ["Ti", 0.2364, 0.9959, 0.8081], ["H", 0.956, 0.079, 0.2993], ["H", 0.1814, 0.3137, 0.2674], ["H", 0.2834, 0.6748, 0.2856], ["H", 0.076, 0.2872, 0.3104], ["H", 0.225, 0.8083, 0.8695], ["H", 0.4527, 0.8135, 0.8618], ["H", 0.9164, 0.8388, 0.8753], ["H", 0.8275, 0.8868, 0.8937]]}, "definitions": "The barrier for holes is the channel's valence edge less the insulator's, and that for electrons is the insulator's conduction edge less the channel's. By our own rule, the glass's valence edge passes over one filled level for every 20 anions, which in oxides usually puts it 0.2 to 0.7 eV under the highest, and with nitrogen can put it further. Its conduction edge passes over up to as many empty levels that are spread over fewer than ten atoms.", "run_times": ["r²SCAN and HSE06 on the channel in our DFT code, 2 runs (3 to 12 atoms): 17 to 235 s each on 16 vCPUs (AMD EPYC, Intel Xeon).", "melt, quench and vibrations of the glass with PET-MAD, 6 runs (105 atoms): 1,273 to 3,228 s each on 4 vCPUs (AMD EPYC, Intel Xeon).", "r²SCAN relaxation of the glass in our DFT code, 6 runs (105 atoms): 143 to 1,404 s each on 16 vCPUs (AMD EPYC, Intel Xeon).", "levels of the glass in our DFT code, once with HSE06 and twice with dielectric-dependent PBE0, 6 runs (105 atoms): 282 to 732 s each on 16 vCPUs (AMD EPYC).", "melt and quench of the film with PET-MAD, 16 runs (153 atoms): 1,891 to 3,538 s each on 4 vCPUs (AMD EPYC).", "relaxation of the sheet on the film with PET-MAD and D3, 16 runs (189 atoms): 398 to 730 s each on 4 vCPUs (AMD EPYC, Intel Xeon).", "r²SCAN+rVV10 relaxation of the stack in our DFT code, 16 runs (189 atoms): 118 to 312 s each on 16 vCPUs (AMD EPYC, Intel Xeon)."]}